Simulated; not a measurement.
{"formula": "La2RhPtZn4", "space_group": "Amm2", "property": "orbital make-up of the electronic states", "method": {"name": "r²SCAN, with Löwdin's projections of the states", "program": "our DFT code", "known_error": "In our tests on 61 crystals, our DFT code and VASP agreed within 0.05 eV on a centre and 1 point on a share nine times in ten, but another choice of orbitals often changes a share by 10 to 60% of itself, and typically moves a centre by 0.1 eV, or by 0.3 for an early metal's d and 0.7 for a metal's p."}, "notes": ["Our DFT code projects the states on free atoms' orbitals, made orthogonal by Löwdin's method, and our own script averages over energy, so counts and shares are approximate.", "A shell's centre is the mean energy of the middle 80% of its filled states, over all its element's atoms, and its marks are the means around their 10% and 90% points. Its count includes its share of the bonds, so a formally empty shell has one too.", "In our tests against measurement (in arXiv:1505.05245 and arXiv:2007.11150), r²SCAN put the d states of Zn and Cd 1.6 to 3.2 eV too high.", "Energies are from the Fermi level, and states are counted down to −12 eV, or −17 for La 5d and Zn 3d. A shell may have gaps between its marks, so its centre is a mean and needn't be a level. Weight in a distant band can pull a mark far out, and the centre too.", "Densities of states are of both spins, and are converged to about 5%, except beside narrow peaks and in dips. Those at the Fermi level are averaged over about 0.1 eV, so beside a steep edge they take in its tail.", "The d shell of La is wide enough to take in part of the neighbours' states, so its weight in the filled states and at the Fermi level can be too high.", "The f shell of La is empty in the free atom, so its count is mixed in from other states, and its weight in the filled states and at the Fermi level depends much on the projection.", "These states are calculated without spin–orbit coupling, which would split Pt 5d."], "caution": "Some of these results are doubtful; see the notes after them.", "structure": {"cell": {"a": 7.704, "b": 4.136, "c": 10.007}, "sites": [["La", "2a", 0, 0, 0], ["La", "2b", 0.5, 0, 0.1268], ["Rh", "2a", 0, 0, 0.2677], ["Pt", "2b", 0.5, 0, 0.8456], ["Zn", "4c", 0.1962, 0, 0.7156], ["Zn", "4c", 0.2958, 0, 0.4042]], "relaxed_in": "r²SCAN", "starting_structure": "a calculated one from the Open Quantum Materials Database"}, "values": {"filled_shells": {"La 5d": {"electrons_per_atom": 2.6, "centre_eV": -2.59, "lower_mark_eV": -5.8, "upper_mark_eV": -0.4}, "La 4f": {"electrons_per_atom": 0.2, "centre_eV": -1.81, "lower_mark_eV": -4.5, "upper_mark_eV": -0.2}, "Rh 4d": {"electrons_per_atom": 8.6, "centre_eV": -2.38, "lower_mark_eV": -4.0, "upper_mark_eV": -1.2}, "Pt 5d": {"electrons_per_atom": 9.1, "centre_eV": -3.64, "lower_mark_eV": -5.3, "upper_mark_eV": -2.3}, "Zn 3d": {"electrons_per_atom": 10.0, "centre_eV": -7.24, "lower_mark_eV": -7.5, "upper_mark_eV": -6.9}}, "states_at_the_fermi_level_per_eV_per_atom": 0.45, "mean_states_per_eV_per_atom_in_ranges_from_the_fermi_level": {"−1.5 to 0 eV": 0.5, "−0.3 to 0 eV": 0.45, "0 to 0.3 eV": 0.46, "0 to 1.5 eV": 0.51}, "shares_at_the_fermi_level_percent": {"La 5d": 39, "Rh 4d": 9, "La 4f": 6, "Pt 5d": 4, "Zn 3d": 1, "the rest": 41}, "states_at_the_fermi_level_per_eV_per_atom_of_its_element": {"La 5d": 0.71, "La 4f": 0.11, "Rh 4d": 0.33, "Pt 5d": 0.13, "Zn 3d": 0.008}}, "ground_state": {"method": "r²SCAN", "program": "our DFT code", "energy_above_hull_meV_per_atom": 27, "magnetic_order": "none"}, "notes_on_the_results": {"notes": ["Within 1.5 eV of the Fermi level the density of states, per eV and atom and averaged over about 0.1 eV, is highest (0.68) at +1.35 eV. Within 1.5 eV of the Fermi level it is lowest (0.36) at +0.45 eV.", "The rest of the states lies in shells that aren't named, such as most elements' outer s, or in no orbital, as between the atoms. At the Fermi level it is so large that the named shells are a poor description. Most metals' empty p shells aren't projected on, so their neighbours' counts and shares take in part of that weight."]}, "run_times": {"this_property": ["Our DFT code, r²SCAN single point with density of states (8 atoms, 405 k-points, 2,601-point k-mesh for the density of states): 28 s on 16 vCPUs (AMD EPYC)."]}}